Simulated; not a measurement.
{"formula": "LaSc2Pt2", "space_group": "I4/mmm", "property": "Bader charges", "method": {"name": "r²SCAN, with Bader's analysis of the density", "program": "our DFT code", "known_error": "In our tests on over 100 crystals, our DFT code's and VASP's mean charges of an element differed by 0.01 e in the median, and by about 0.3 e at most, in perchlorates, where our DFT code's match a calculation with all the electrons."}, "notes": ["A Bader charge is not an oxidation state: in a salt it's usually smaller, and in an alloy it also counts how the atoms share the space.", "Our own script averages the atoms' charges, and gives any maximum of the density on a bond between two like atoms of a non-metal or metalloid to those atoms.", "Electrons between the atoms, as in an electride, count as an atom's unless the density has a maximum there.", "The values leave out spin–orbit coupling."], "caution": "The crystal's structure or ground state is in some doubt; see the notes after the results.", "structure": {"cell": {"a": 4.438, "c": 11.609}, "sites": [["La", "2a", 0, 0, 0], ["Sc", "4d", 0, 0.5, 0.25], ["Pt", "4e", 0, 0, 0.383]], "relaxed_in": "r²SCAN", "starting_structure": "a calculated one from the Alexandria database"}, "values": {"mean_charges_e": {"La": 1.46, "Sc": 1.47, "Pt": -2.2}, "mean_basin_volumes_Å3": {"La": 24.4, "Sc": 11.8, "Pt": 33.2}}, "ground_state": {"method": "r²SCAN", "program": "our DFT code", "energy_above_hull_meV_per_atom": 41, "magnetic_order": "ferromagnetic", "kind_of_order_is_decided_in_this_method": false}, "notes_on_the_results": {"notes": ["The remaining notes are on the crystal's structure and ground state.", "The magnetic order is undecided, since the lowest states are too close to rank with confidence. DFT often gives a metal weak moments that the real one lacks, so this one's may not be real.", "Spin–orbit coupling takes the ground state's largest spin moment from 0.17 to 0.05 μB."]}, "run_times": {"this_property": ["Our DFT code, r²SCAN single point with Bader charges (5 atoms, 864 k-points, spin-polarised): 59 s on 4 vCPUs (AMD EPYC)."]}}